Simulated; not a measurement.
{"formula": "Y3CrS6", "space_group": "Pnnm", "property": "refractive index and optical absorption", "method": {"name": "r²SCAN by independent particles, moved to HSE06's gap, without excitons, local fields, phonons or spin–orbit coupling", "program": "dft", "known_error": "We have no test on magnets, and in our tests on 54 other crystals with direct gaps over 1.2 eV, it missed the refractive index measured below the gap by 3% on average."}, "notes": ["In a magnet one shift for all transitions is crude, and those within an ion's own shell, which colour many such crystals, are missing.", "HSE06 can open a false gap in a magnetic chalcogenide, pnictide or intermetallic compound of V, Cr, Fe, Co or Ni that is really a metal, or make a real gap far too wide: in one of our tests three times the measured one.", "The onsets share the error of HSE06's gap. In our tests on 44 magnetic insulators of 3d metals, HSE06 missed the measured gap, mostly an edge of absorption, by 0.7 eV on average, and was usually too wide.", "The remaining notes are on the crystal's structure and ground state.", "r²SCAN can choose the wrong magnetic order, or give one to a crystal that really has none."], "caution": "Some of these results are doubtful; see the notes after them.", "structure": {"cell": {"a": 13.318, "b": 15.973, "c": 3.769}, "sites": [["Y", "4g", 0.2436, 0.099, 0], ["Y", "4g", 0.3178, 0.8527, 0], ["Y", "4g", 0.4514, 0.2792, 0], ["Cr", "2a", 0, 0, 0], ["Cr", "2c", 0, 0.5, 0], ["S", "4g", 0.1044, 0.2472, 0], ["S", "4g", 0.1194, 0.8917, 0], ["S", "4g", 0.1802, 0.4803, 0], ["S", "4g", 0.1879, 0.7104, 0], ["S", "4g", 0.4171, 0.5748, 0], ["S", "4g", 0.4792, 0.0975, 0]], "relaxed_in": "r²SCAN", "starting_structure": "a calculated one from the Materials Project"}, "values": {"refractive_index_at_long_wavelengths": 2.78, "electronic_permittivity": 7.73, "refractive_index_at_589_nm": 3.17, "refractive_index_at_589_nm_by_polarisation": {"along a": 3.12, "along b": 3.21, "along c": 3.17}, "birefringence_at_long_wavelengths": 0.056, "birefringence_at_589_nm": 0.092, "abbe_number": null, "onset_of_direct_absorption_at_1_per_μm_eV": 1.97, "onset_above_band_gap_eV": 0.74, "onset_of_direct_absorption_at_10_per_μm_eV": 2.74, "direct_absorption_at_589_nm_per_μm": 3.2, "efficiency_of_an_ideal_solar_cell_0.5_μm_thick_by_direct_absorption_percent": 14.4}, "ground_state": {"method": "r²SCAN", "program": "dft", "energy_above_hull_meV_per_atom": 6, "magnetic_order": "ferromagnetic", "kind_of_order_is_decided_in_this_method": false}, "notes_on_the_results": {"notes": ["Every transition is moved up by 0.50 eV, which makes the least direct gap 1.30 eV, as in HSE06. The band gap in HSE06 is 1.23 eV, and without a phonon or the flip of a spin nothing is absorbed between the two.", "The transition across r²SCAN's least direct gap, at Γ, is forbidden or nearly so: its Kane energy 2|p|²/m is under 0.01 eV. The first transition at that point whose mean Kane energy is 1 eV or more lies 1.09 eV higher.", "Direct absorption that is under 1 per μm, but can still matter in a thick piece, begins at the least direct gap of 1.30 eV.", "The polarisations' onsets lie close together: their spread, from where one reaches 1 per μm to where all do, is 0.08 eV.", "Up to 8 eV, the mean ε₂, smoothed by 0.1 eV, has a peak of 9.7 at 6.2 eV.", "Light of 589 nm lies above the direct gap, so the index there is the real part of a complex one, which we haven't tested and which can change fast with the wavelength. The mean index rises by 0.1619 from 656 to 486 nm, for an Abbe number of 13.4, which doesn't count, since the crystal absorbs at or near those wavelengths.", "Sunlight (AM1.5G) offers 38.6 mA/cm² above the band gap of 1.23 eV, of which a film 500 nm thick on a mirror, with no reflection at its front, absorbs 17.2 by direct transitions. With only the radiative loss of a perfect absorber with that gap, a film's efficiency would be 14.4%.", "The remaining notes are on the crystal's structure and ground state.", "The magnetic order is undecided, since the lowest states are too close to rank with confidence.", "The gap depends on the order: in r²SCAN and on the same k-points, another state, with opposed spins and no net moment, has a gap that is 0.09 eV wider.", "Without a U, the gap in r²SCAN of a compound with moments on an open d shell can be several times too narrow."]}, "run_times": {"this_property": ["HSE06 single point with band energies, 2 runs (40 atoms, 10 k-points, bands at 3 k-points, spin-polarised): 59 to 80 s each on 32 vCPUs (AMD EPYC).", "PBEsol+U single point, 6 runs (40 atoms, 4 k-points, spin-polarised): 23 to 36 s each on 4 vCPUs (AMD EPYC), summing to 3.0 min.", "PBEsol+U search for the lowest filling of the orbitals (40 atoms, 4 k-points, spin-polarised, light settings): 87 s on 4 vCPUs (AMD EPYC).", "r²SCAN single point with independent-particle optics (40 atoms, 60 k-points, 30-point k-mesh for the optics, 405 bands, k·p interpolation between the k-points, spin-polarised): 3.3 min on 16 vCPUs (AMD EPYC).", "r²SCAN single point with independent-particle optics (40 atoms, 60 k-points, 1 k-point for the optics, 136 empty bands, spin-polarised): 2.3 min on 16 vCPUs (AMD EPYC).", "Together these used 3.0 vCPU-hours."]}}